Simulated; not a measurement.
{"formula": "LaRu4P12", "space_group": "Im-3", "property": "relaxed structure and ground state", "method": {"name": "vdW-DF-cx", "program": "VASP 6.6.1", "in_general": "The crystal is relaxed with density functional theory in VASP, a plane-wave PAW code, using vdW-DF-cx, a nonlocal van der Waals functional, with spin. DFT starts from a learned potential's guess (PET-MAD or PET-OMat) where that lies near the starting structure, and from the starting structure too where the guess goes far. A few collinear magnetic orders are tried wherever a moment survives, and the relaxation keeps the starting symmetry unless such an order lowers it. All this is at 0 K, for perfectly ordered crystals, without zero-point energy, spin–orbit coupling or a Hubbard U. VASP gives the energies, forces and stresses, and our own optimiser moves the atoms and the cell, with the stress corrected for the finite cutoff."}, "structure": {"cell": {"a": 8.058}, "sites": [["La", "2a", 0, 0, 0], ["Ru", "8c", 0.25, 0.25, 0.25], ["P", "24g", 0, 0.1448, 0.3576]], "relaxed_in": "vdW-DF-cx", "starting_structure": "a calculated one from the Materials Project", "before_relaxation": {"space_group": "Im-3", "cell": {"a": 8.08}, "sites": [["La", "2a", 0, 0, 0], ["Ru", "8c", 0.25, 0.25, 0.25], ["P", "24g", 0, 0.1437, 0.3586]]}}, "values": {"volume_Å3_per_atom": 15.39, "density_g_per_cm3": 5.81, "formation_energy_eV_per_atom": -0.749, "band_gap_eV": 0.0, "magnetic_order": "none"}, "notes_on_the_results": {"notes": ["Relaxed LaRu₄P₁₂: space group Im-3, 17 atoms in the primitive cell, 15.39 Å³ per atom, 5.81 g/cm³", "Neighbours: La has 12 P at 3.11 Å and 8 Ru at 3.49 Å. Ru has 6 P at 2.35 Å and 2 La at 3.49 Å [RuP₆ octahedron, angles 82 to 98°]. P has 2 P at 2.30 and 2.33 Å, 2 Ru at 2.35 Å and 1 La at 3.11 Å.", "Formation energy: −0.749 eV per atom, from double hcp La (space group P6_3/mmc), hcp Ru (space group P6_3/mmc) and black P (space group Cmce; measured enthalpies usually start from red P or else from white P, which lies higher).", "Magnetism: no moments survive from a start with parallel spins.", "Band gap (vdW-DF-cx): none, so it is a metal. The density of states at the Fermi level, averaged over about 0.1 eV, is 0.28 per eV per atom."]}, "run_times": {"this_calculation": ["VASP, vdW-DF-cx single point, 2 runs (17 atoms): 53 s (3×3×3 k-mesh, spin-polarised, light settings) and 95 s (6×6×6 k-mesh) on 32 vCPUs.", "The learned potential PET-OMat, finite-difference Hessian to precondition DFT's relaxation (17 atoms): 8 s on 4 vCPUs (AMD EPYC).", "VASP, vdW-DF-cx relaxation (17 atoms, 5×5×5 k-mesh, 4 steps): 3.1 min on 32 vCPUs (Intel Xeon).", "VASP, vdW-DF-cx single point with band energies (17 atoms, 6×6×6 k-mesh, bands at 35 k-points): 2.5 min on 32 vCPUs (Intel Xeon).", "Together these used 4.3 vCPU-hours."]}}